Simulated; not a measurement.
{"formula": "CeCuSi", "space_group": "P6_3/mmc", "property": "magnetic moments under pressure", "method": {"name": "r²SCAN, from cells of slightly less and more volume with the shape and atoms relaxed, at 0 K", "program": "dft", "known_error": "In our tests of r²SCAN on three strongly magnetic metals, the net moment's fall with pressure was within 12% of the measured one in two of them, but three times too small in YFe₂, and in 29 crystals whose d ln m/d ln V was 1 or more, another meta-GGA found no magnetic order in half, and typically differed by a factor of two in the rest."}, "notes": ["The remaining notes are on the crystal's structure and ground state.", "r²SCAN leaves the 4f electron of trivalent Ce at the Fermi level, which can make an insulator a metal. A partly filled 4f shell has several states in r²SCAN, and a calculation can end in one that is up to 0.1 eV per atom above the lowest.", "r²SCAN can give a metal moments that are too large, or that the real one lacks, and can choose the wrong order."], "caution": "The crystal's structure or ground state is in some doubt; see the notes after the results.", "values": {"log_moment_slope_with_log_volume": 0.39, "hydrostatic_bulk_modulus_GPa": 78.6}, "structure": {"cell": {"a": 4.167, "c": 8.175}, "sites": [["Ce", "2a", 0, 0, 0], ["Cu", "2c", "1/3", "2/3", 0.25], ["Si", "2d", "1/3", "2/3", 0.75]], "relaxed_in": "r²SCAN", "starting_structure": "a measured one from the Crystallography Open Database"}, "ground_state": {"method": "r²SCAN", "program": "dft", "energy_above_hull_meV_per_atom": 0, "magnetic_order": "ferromagnetic", "kind_of_order_is_decided_in_this_method": false}, "notes_on_the_results": {"notes": ["With 2% less and more volume (steps of 0.02 in ln V), and the shape and atoms relaxed, in the same magnetic order, the pressure changes by +1.63 and −1.52 GPa, which is a bulk modulus of 78.6 GPa. Each 1% of volume changes a by 0.29% and c by 0.42%.", "The integral of the spin density's size, which is 0.38 μB per atom, changes by −0.82% when squeezed and by +0.74% when stretched, so d ln m/d ln V is 0.39. The net moment changes by −0.008 and +0.007 μB per formula unit.", "The remaining notes are on the crystal's structure and ground state.", "Learned potentials relaxed some other structures of this formula and put them higher, and DFT didn't calculate them, so one may still be lower.", "The magnetic order is undecided, since the lowest states are too close to rank with confidence."]}, "run_times": {"this_property": ["r²SCAN relaxation in a fixed cell, 7 runs (6 atoms, 864 k-points, spin-polarised, 1 step): 27 to 81 s each on 16 vCPUs, summing to 5.7 min."]}}